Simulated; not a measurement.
{"formula": "Y3Mg7Ru", "space_group": "P6_3/mmc", "property": "phonon-limited electrical resistivity", "method": {"name": "Harmonic phonons and their coupling to the electrons by linear response in r²SCAN, without spin–orbit coupling, and then the Boltzmann equation, whose result our own script scales to the converged plasma energy", "program": "dft", "known_error": "In our tests it gave 0.35 to 1.6 times the measured resistivities of 37 compounds, and typically 0.85 times."}, "notes": ["The mesh of phonons stands for a supercell 12 Å wide. The electrons' smearing of 0.4 eV, with which the phonons were calculated, can hide a weak charge-density wave. For the sums over the Fermi surface, the phonons and their coupling were interpolated onto a much denser mesh.", "The resistivity that is given without an axis is the inverse of the conductivity's mean over directions, the mean free path is a mean too, and the plasma energy a root mean square.", "The mean free path isn't scaled to the converged plasma energy, and its convergence with the mesh for the Fermi surface wasn't checked. With an eighth of the points on the mesh for the Fermi surface, the resistivity comes out within 1%, and the wire's differs by under 1%. The full mesh's density of states is within 3% of the converged one. The phonons' own mesh wasn't refined.", "In our tests on 20 superconductors, λ in r²SCAN was typically 1.5 times the value inferred from experiment."], "caution": "Some of these results are doubtful; see the notes after them.", "structure": {"cell": {"a": 10.2, "c": 6.056}, "sites": [["Y", "6h", 0.1294, 0.2588, 0.25], ["Mg", "2c", "1/3", "2/3", 0.25], ["Mg", "6g", 0.5, 0, 0], ["Mg", "6h", 0.7736, 0.5472, 0.25], ["Ru", "2a", 0, 0, 0]], "relaxed_in": "r²SCAN", "starting_structure": "a calculated one from the Materials Cloud three-dimensional crystals database, as copied in the data set Massive Atomic Diversity"}, "values": {"resistivity_300K_microohm_cm": 36, "resistivity_by_axis_300K_microohm_cm": {"a": 40, "c": 30}, "resistivity_rise_300K_percent_per_K": 0.36, "resistivity_77K_microohm_cm": 5.8, "resistivity_of_8nm_wire_along_best_of_three_axes_300K_microohm_cm": 53, "current_weighted_mean_free_path_300K_nm": 7.4, "drude_lifetime_300K_fs": 15, "electronic_thermal_conductivity_by_wiedemann_franz_300K_W_per_m_K": 20, "plasma_energy_eV": 3.0, "plasma_energy_by_axis_eV": {"a": 2.9, "c": 3.2}, "root_mean_square_fermi_speed_1e6_m_per_s": 0.42, "states_of_both_spins_at_fermi_level_per_eV_per_atom": 0.5, "electron_phonon_coupling_lambda": 0.27, "transport_electron_phonon_coupling": 0.27, "phonon_energy_below_which_half_of_the_transport_coupling_lies_meV": 16, "phonon_energy_below_which_half_of_the_resistivity_at_77K_lies_meV": 13}, "ground_state": {"method": "r²SCAN", "program": "dft", "energy_above_hull_meV_per_atom": 0, "magnetic_order": "none"}, "notes_on_the_results": {"notes": ["The density of states is averaged over much less than 0.1 eV, and a mean over that range differs from it.", "In μΩ cm, the resistivity is 1207 times the transport coupling, λ_tr, over the square of the plasma energy in eV, times 0.96 for how fully 300 K excites the phonons, and times 1.06 for the rest: the current favours the states that scatter least, and the bands change within kT of the Fermi level. The rise with temperature and the value at 77 K are by Ziman's formula, which at 77 K lay 10 to 80% above the full Boltzmann equation in our tests.", "The wire is a square one along c, the best of three directions at right angles, whose walls scatter every electron diffusely. Wires in other directions may differ: in our two tests on cubic metals, they gave up to 7% more in NiAl, and about twice as much in ReO₃."]}, "run_times": {"this_property": ["r²SCAN single point (22 atoms, 36 k-points): 16 s on 4 vCPUs (AMD EPYC).", "r²SCAN single point (22 atoms, 200 k-points): 11 s on 16 vCPUs (AMD EPYC).", "r²SCAN relaxation (22 atoms, 96 k-points, 2 steps): 13 s on 16 vCPUs (AMD EPYC).", "r²SCAN DFPT electron–phonon coupling with its ground state, Boltzmann resistivity and Eliashberg equations (22 atoms, 6×6×6 k-mesh, 2×2×2 q-mesh, 14×14×14 fine k- and q-mesh): 32 min on 60 vCPUs (Intel Xeon).", "Together these used 32 vCPU-hours."]}}